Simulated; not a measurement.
{"formula": "V4Cr3Ni", "space_group": "Pmmm", "property": "Bader charges", "method": {"name": "r²SCAN, with Bader's analysis of the density", "program": "our DFT code", "known_error": "In our tests on over 100 crystals, our DFT code's and VASP's mean charges of an element differed by 0.01 e in the median, and by about 0.3 e at most, in perchlorates, where our DFT code's match a calculation with all the electrons."}, "notes": ["Sites are numbered by element in the order of the structure's list, and are given only where an element's atoms differ by 0.05 e or more.", "A Bader charge is not an oxidation state: in a salt it's usually smaller, and in an alloy it also counts how the atoms share the space.", "Our own script averages the atoms' charges, and gives any maximum of the density on a bond between two like atoms of a non-metal or metalloid to those atoms.", "Electrons between the atoms, as in an electride, count as an atom's unless the density has a maximum there.", "The remaining notes are on the crystal's structure and ground state.", "r²SCAN puts the magnetic metals Cr, Fe and Co too low in energy beside many of their compounds, so one that has been made can seem unstable, most of all where that element is among its competing phases.", "r²SCAN can give a metal moments that are too large, or that the real one lacks, and can choose the wrong order."], "values": {"mean_charges_e": {"V": 0.58, "Cr": -0.39, "Ni": -1.15}, "charges_of_unlike_sites_e": {"V1": 0.5, "V2": 0.68, "V3": 0.57, "Cr1": -0.45, "Cr2": -0.36}, "mean_basin_volumes_Å3": {"V": 11.2, "Cr": 13.7, "Ni": 15.0}}, "structure": {"cell": {"a": 2.966, "b": 4.121, "c": 8.246}, "sites": [["V", "1a", 0, 0, 0], ["V", "1c", 0, 0, 0.5], ["V", "2r", 0, 0.5, 0.2511], ["Cr", "1f", 0.5, 0.5, 0], ["Cr", "2s", 0.5, 0, 0.2545], ["Ni", "1h", 0.5, 0.5, 0.5]], "relaxed_in": "r²SCAN", "starting_structure": "a calculated one from the Alexandria database"}, "ground_state": {"method": "r²SCAN", "program": "our DFT code", "energy_above_hull_meV_per_atom": 44, "magnetic_order": "ferrimagnetic"}, "run_times": {"this_property": ["Our DFT code, r²SCAN single point with Bader charges (8 atoms, 840 k-points, spin-polarised): 65 s on 16 vCPUs (AMD EPYC)."]}}